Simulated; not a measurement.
{"formula": "Na2Ba2UO2S4", "space_group": "P-1", "property": "spin–orbit splittings at the band edges", "method": {"name": "r²SCAN with spin–orbit coupling", "program": "dft", "known_error": "In our tests on 11 semiconductors with no atom heavier than tellurium, r²SCAN's split-off energies were typically 5% under the measured ones (in Carrier and Wei, arXiv:cond-mat/0403409), while its gaps are usually too narrow, and its spin splittings have had only one test against measurement (Sakano et al., arXiv:1205.3005)."}, "notes": ["The bands, and so the gap, were made self-consistent with spin–orbit coupling, with no atom moved.", "The crystal has an inversion, which with time reversal keeps every level twofold, so no band's spins are split.", "Coordinates of k are in the reciprocal axes of the conventional cell.", "The remaining notes are on the crystal's structure and ground state.", "The gap in r²SCAN is typically 20 to 30% too narrow, by our tests."], "structure": {"cell": {"a": 6.394, "b": 6.744, "c": 6.793, "alpha": 81.21, "beta": 67.13, "gamma": 72.77}, "sites": [["Na", "2i", 0.1291, 0.4063, 0.2104], ["Ba", "2i", 0.4187, 0.8095, 0.3247], ["U", "1a", 0, 0, 0], ["O", "2i", 0.2353, 0.0845, 0.0445], ["S", "2i", 0.1016, 0.1988, 0.6177], ["S", "2i", 0.319, 0.6576, 0.8196]], "relaxed_in": "r²SCAN", "starting_structure": "a measured one from the Crystallography Open Database"}, "values": {"r²SCAN_gap_without_the_coupling_eV": 1.43, "r²SCAN_gap_with_the_coupling_eV": 1.36, "valence_top_at": "zone-boundary point k = (0, 0.5, 0)", "conduction_bottom_at": "Γ", "valence_spin_splitting_meV": 0, "valence_spin_splitting_coefficient_α_eV_Å": 0, "conduction_spin_splitting_meV": 0, "conduction_spin_splitting_coefficient_α_eV_Å": 0}, "ground_state": {"method": "r²SCAN", "program": "dft", "energy_above_hull_meV_per_atom": 0, "magnetic_order": "none"}, "notes_on_the_results": {"notes": ["Without the coupling, neither edge is a threefold level that lies clear of the other bands, so no split-off energy is given."]}, "run_times": {"this_property": ["r²SCAN+SOC single point with band energies (11 atoms, 36 k-points, with a search for the band edges over many further k-points): 3.5 min on 16 vCPUs (AMD EPYC)."]}}